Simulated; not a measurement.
{"material": "amorphous Si₀.₆Mg₀.₄O₀.₉₇N₀.₄₂ on GaN", "family": "amorphous insulators on GaN and silicon carbide", "design": {"channel": "GaN", "host": "Si", "guest": "Mg", "share": 0.4, "nitrogen": 0.3}, "what": "one cell of amorphous Si₀.₆Mg₀.₄O₀.₉₇N₀.₄₂", "formula": "Mg21N22O52Si32", "method": "Quenched from the melt with the learned potential PET-MAD, which also gave the vibrations, and relaxed with its cell in r²SCAN (our DFT code). The gap with vibrations is from one snapshot, so its difference from the gap at rest is noisy. A gap is at Γ. It passes over one filled level for every 20 anions, and up to as many empty ones that are spread over fewer than ten atoms. The optical permittivity is from r²SCAN in VASP.", "check_against_measurements": {"summary": "Barriers for holes were compared with 18 photoemission values from three groups, mostly of simple oxides on GaN. A change of insulator within one group's values was 0.63 eV off, against 1.03 eV for predicting no change, but among the metal oxides alone it was hardly better than predicting no change. Barriers for electrons failed the same check (1.6 eV off, no better than no change), and oxynitrides, the interface's own dipole and the other properties are unchecked.", "properties": {"barrier for holes": {"bar": "missed, with an error in a change of 0.63 eV, where 0.5 was allowed and predicting no change gives 1.03", "least_change_taken_as_resolved": "0.65 eV"}}, "failed": {"barrier for electrons": "an error in a change of 1.63 eV, against a bar of 0.50 and 1.60 for predicting no change"}}, "known_limit": "Against 12 measured cases on GaN and SiC, ten of this method's conduction edges were within about 0.8 eV, as often high as low. MgO's was about 3 eV too low, and that of an oxide of Al and Ti 1.5 eV too high. So a change in the barrier for electrons between insulators was no better than predicting none.", "caveats": ["By our own rule, a cell is partly crystallised if its cations' strongest Bragg peak is over half a perfect crystal's. Glassy ones have 0.15 to 0.4 of it, and some lie between.", "The hybrid's gaps of these glasses can miss those of real films by about 2 eV either way. Silica's is 9.9 eV against a measured 8.9 (Afanas'ev and Stesmans, 2000), and MgO's barriers on GaN are 2.3 eV for holes and 0.1 for electrons, against a measured 1.2 and 2.8 (Supardan and colleagues, 2019)."], "quench_ps": 14.1, "partly_crystallised": false, "density_g_cm3": 2.63, "optical_permittivity_zz": 2.763, "gap_ev": {"r2scan": 3.804, "hse06": 4.727, "dielectric_dependent_pbe0": 6.442, "dielectric_dependent_pbe0_with_vibrations": 6.222}, "cations": {"Mg": {"anions_around": 4.476, "median_bond_angstrom": 2.082}, "Si": {"anions_around": 4.0, "median_bond_angstrom": 1.659}}, "largest_force_left_ev_angstrom": 0.045, "structure_from_learned_potential": {"lattice_angstrom": [[11.737, 0.0, 0.0], [0.0, 11.737, 0.0], [0.0, 0.0, 11.737]], "sites_fractional": [["Mg", 0.5491, 0.7265, 0.508], ["Si", 0.148, 0.0564, 0.1284], ["Si", 0.7635, 0.438, 0.6519], ["O", 0.03, 0.6561, 0.7815], ["O", 0.9063, 0.2161, 0.2477], ["O", 0.696, 0.4929, 0.0085], ["Mg", 0.1995, 0.4479, 0.2369], ["O", 0.398, 0.4695, 0.6135], ["N", 0.4838, 0.9444, 0.2287], ["O", 0.156, 0.6319, 0.224], ["Si", 0.1612, 0.2323, 0.7623], ["Si", 0.549, 0.0737, 0.1834], ["O", 0.9718, 0.6345, 0.0832], ["N", 0.2993, 0.9104, 0.5362], ["Si", 0.9833, 0.4892, 0.0611], ["Si", 0.4896, 0.5777, 0.2399], ["Mg", 0.6398, 0.6482, 0.0089], ["O", 0.3296, 0.2743, 0.9761], ["Si", 0.6861, 0.7782, 0.7653], ["O", 0.877, 0.4379, 0.7285], ["Si", 0.4284, 0.3619, 0.9432], ["Si", 0.3715, 0.9063, 0.1469], ["N", 0.1197, 0.4568, 0.0744], ["Mg", 0.1626, 0.3126, 0.9863], ["N", 0.8683, 0.0348, 0.103], ["N", 0.5827, 0.6451, 0.3303], ["O", 0.9294, 0.4804, 0.9328], ["O", 0.4875, 0.9778, 0.6501], ["Si", 0.7169, 0.1677, 0.6134], ["N", 0.7458, 0.7204, 0.1316], ["N", 0.6642, 0.1081, 0.7343], ["Si", 0.2596, 0.698, 0.2871], ["N", 0.9343, 0.8006, 0.2529], ["Si", 0.8325, 0.3312, 0.2248], ["O", 0.7749, 0.5083, 0.5329], ["Si", 0.0897, 0.0452, 0.8145], ["O", 0.0986, 0.5298, 0.6142], ["N", 0.481, 0.1939, 0.1884], ["O", 0.4243, 0.0927, 0.4633], ["O", 0.6432, 0.0552, 0.2904], ["O", 0.4988, 0.3004, 0.3967], ["Mg", 0.515, 0.555, 0.7457], ["Si", 0.9035, 0.8284, 0.5973], ["O", 0.6692, 0.4909, 0.7354], ["O", 0.7267, 0.2909, 0.1385], ["Si", 0.7047, 0.6998, 0.275], ["Mg", 0.1621, 0.9461, 0.6367], ["Si", 0.5049, 0.2001, 0.4926], ["N", 0.8133, 0.8337, 0.7115], ["Mg", 0.1614, 0.6243, 0.0586], ["Mg", 0.6211, 0.2798, 0.7989], ["Si", 0.5639, 0.0095, 0.7586], ["O", 0.8071, 0.6303, 0.345], ["O", 0.0654, 0.0493, 0.2416], ["Si", 0.587, 0.9308, 0.3296], ["O", 0.7177, 0.3072, 0.6355], ["O", 0.1753, 0.9358, 0.8072], ["O", 0.0858, 0.9658, 0.0408], ["Mg", 0.906, 0.7561, 0.8475], ["O", 0.3135, 0.3266, 0.2414], ["O", 0.8731, 0.0138, 0.3373], ["Si", 0.4503, 0.3159, 0.2555], ["Mg", 0.8531, 0.0098, 0.7287], ["O", 0.9951, 0.9262, 0.6235], ["O", 0.9032, 0.4245, 0.1523], ["O", 0.5053, 0.6383, 0.8952], ["Mg", 0.6232, 0.418, 0.3636], ["Mg", 0.9107, 0.3162, 0.861], ["N", 0.4668, 0.3744, 0.8045], ["Mg", 0.0373, 0.6872, 0.3474], ["Si", 0.9301, 0.081, 0.2296], ["N", 0.6146, 0.8918, 0.8394], ["O", 0.6046, 0.7169, 0.6706], ["O", 0.9796, 0.5277, 0.4181], ["O", 0.9735, 0.7088, 0.5712], ["Si", 0.2755, 0.7704, 0.5247], ["O", 0.3093, 0.7986, 0.207], ["Si", 0.077, 0.6648, 0.6518], ["O", 0.4716, 0.2544, 0.6136], ["Si", 0.0764, 0.451, 0.4934], ["Mg", 0.7323, 0.9143, 0.132], ["N", 0.5187, 0.4396, 0.2333], ["Si", 0.8394, 0.5097, 0.4075], ["Si", 0.682, 0.3574, 0.0181], ["O", 0.6353, 0.1542, 0.5026], ["O", 0.3889, 0.6897, 0.5317], ["Mg", 0.2938, 0.0013, 0.9194], ["O", 0.1891, 0.7435, 0.6373], ["Mg", 0.0319, 0.4825, 0.7827], ["Mg", 0.9942, 0.1801, 0.565], ["O", 0.1896, 0.4593, 0.4166], ["Mg", 0.7783, 0.5193, 0.8644], ["N", 0.1988, 0.7248, 0.4127], ["Mg", 0.7517, 0.1432, 0.023], ["O", 0.7432, 0.6903, 0.865], ["O", 0.4897, 0.6412, 0.112], ["N", 0.2863, 0.0167, 0.1117], ["O", 0.5491, 0.3213, 0.0016], ["Si", 0.849, 0.8778, 0.3429], ["O", 0.1873, 0.136, 0.8744], ["O", 0.2705, 0.2889, 0.6976], ["Si", 0.8917, 0.7412, 0.1269], ["O", 0.5294, 0.8952, 0.4538], ["O", 0.359, 0.5952, 0.2984], ["O", 0.843, 0.845, 0.4757], ["N", 0.0978, 0.1217, 0.6863], ["Si", 0.953, 0.9698, 0.0034], ["O", 0.025, 0.3315, 0.5234], ["O", 0.4702, 0.0405, 0.8663], ["N", 0.0797, 0.3268, 0.8293], ["Mg", 0.3196, 0.1962, 0.1232], ["O", 0.845, 0.1229, 0.5999], ["O", 0.1476, 0.1897, 0.0988], ["Mg", 0.3237, 0.5399, 0.4806], ["O", 0.2927, 0.6831, 0.99], ["Si", 0.4093, 0.6167, 0.992], ["O", 0.9096, 0.83, 0.0077], ["N", 0.7883, 0.3939, 0.3444], ["Si", 0.3946, 0.3496, 0.6835], ["O", 0.4335, 0.8815, 0.016], ["N", 0.9548, 0.0241, 0.8695], ["Si", 0.4256, 0.9692, 0.5267], ["Si", 0.5401, 0.9513, 0.9562], ["N", 0.7061, 0.8473, 0.3075], ["O", 0.3839, 0.481, 0.999], ["N", 0.6174, 0.0255, 0.0555], ["N", 0.7536, 0.2828, 0.9166]]}, "structure_after_r2scan": {"lattice_angstrom": [[11.761, 0.136, 0.172], [0.136, 11.75, 0.144], [0.172, 0.144, 11.652]], "sites_fractional": [["Mg", 0.5515, 0.7228, 0.5096], ["Si", 0.1464, 0.0558, 0.1289], ["Si", 0.7648, 0.4369, 0.6548], ["O", 0.0276, 0.6551, 0.7793], ["O", 0.9028, 0.2129, 0.2477], ["O", 0.693, 0.4934, 0.0112], ["Mg", 0.1965, 0.4486, 0.2363], ["O", 0.399, 0.467, 0.604], ["N", 0.4805, 0.9458, 0.2331], ["O", 0.1563, 0.6349, 0.2245], ["Si", 0.1641, 0.2314, 0.7606], ["Si", 0.5467, 0.0735, 0.1829], ["O", 0.9717, 0.6334, 0.081], ["N", 0.3007, 0.9103, 0.5353], ["Si", 0.9833, 0.4884, 0.0607], ["Si", 0.4886, 0.5763, 0.2372], ["Mg", 0.6395, 0.6506, 0.0076], ["O", 0.3287, 0.2788, 0.9781], ["Si", 0.6879, 0.7791, 0.7643], ["O", 0.8781, 0.4337, 0.7289], ["Si", 0.4264, 0.3661, 0.9431], ["Si", 0.3727, 0.9073, 0.1505], ["N", 0.1201, 0.4578, 0.0742], ["Mg", 0.162, 0.3139, 0.9856], ["N", 0.8677, 0.0337, 0.1037], ["N", 0.5815, 0.6384, 0.3268], ["O", 0.9301, 0.4798, 0.9333], ["O", 0.4843, 0.9794, 0.6537], ["Si", 0.7179, 0.1706, 0.6142], ["N", 0.7463, 0.7208, 0.129], ["N", 0.6608, 0.1098, 0.7353], ["Si", 0.2583, 0.6977, 0.2868], ["N", 0.9311, 0.7976, 0.2517], ["Si", 0.829, 0.3301, 0.2267], ["O", 0.7771, 0.5106, 0.536], ["Si", 0.0938, 0.0459, 0.8161], ["O", 0.0989, 0.53, 0.6118], ["N", 0.4782, 0.1941, 0.1861], ["O", 0.4292, 0.0941, 0.4658], ["O", 0.6391, 0.0533, 0.2894], ["O", 0.4993, 0.2986, 0.3937], ["Mg", 0.5168, 0.5562, 0.7478], ["Si", 0.9053, 0.8308, 0.5948], ["O", 0.6705, 0.4911, 0.7404], ["O", 0.7233, 0.2931, 0.1436], ["Si", 0.7029, 0.6967, 0.2729], ["Mg", 0.1616, 0.9453, 0.6365], ["Si", 0.5095, 0.1993, 0.4927], ["N", 0.8161, 0.8354, 0.7124], ["Mg", 0.1589, 0.6255, 0.0568], ["Mg", 0.6199, 0.2812, 0.8048], ["Si", 0.5621, 0.0111, 0.7583], ["O", 0.8042, 0.6273, 0.3436], ["O", 0.0606, 0.044, 0.2426], ["Si", 0.5846, 0.9293, 0.3306], ["O", 0.7165, 0.3091, 0.6373], ["O", 0.1779, 0.934, 0.8081], ["O", 0.0876, 0.9684, 0.0399], ["Mg", 0.9046, 0.7535, 0.8495], ["O", 0.3123, 0.3282, 0.2427], ["O", 0.8652, 0.0093, 0.3375], ["Si", 0.449, 0.3159, 0.2538], ["Mg", 0.8593, 0.0091, 0.7278], ["O", 0.995, 0.9285, 0.6169], ["O", 0.9012, 0.4226, 0.1525], ["O", 0.5061, 0.6416, 0.8928], ["Mg", 0.6194, 0.4222, 0.3597], ["Mg", 0.9129, 0.3122, 0.861], ["N", 0.4632, 0.379, 0.8018], ["Mg", 0.0371, 0.6893, 0.3535], ["Si", 0.9256, 0.0777, 0.2302], ["N", 0.6142, 0.8915, 0.839], ["O", 0.61, 0.7196, 0.67], ["O", 0.9784, 0.5265, 0.4164], ["O", 0.98, 0.7129, 0.5651], ["Si", 0.2776, 0.7707, 0.5234], ["O", 0.3108, 0.7986, 0.2078], ["Si", 0.0789, 0.6648, 0.6491], ["O", 0.4757, 0.2529, 0.6147], ["Si", 0.0768, 0.4521, 0.493], ["Mg", 0.7325, 0.9126, 0.1321], ["N", 0.5173, 0.4384, 0.2281], ["Si", 0.8384, 0.5069, 0.4075], ["Si", 0.6799, 0.3582, 0.0208], ["O", 0.6416, 0.1563, 0.5015], ["O", 0.3911, 0.6886, 0.5282], ["Mg", 0.2947, 0.9979, 0.9195], ["O", 0.191, 0.7414, 0.639], ["Mg", 0.0308, 0.4816, 0.7826], ["Mg", 0.9975, 0.1816, 0.5667], ["O", 0.1904, 0.4614, 0.4145], ["Mg", 0.7793, 0.5166, 0.8661], ["N", 0.1995, 0.7254, 0.4149], ["Mg", 0.7517, 0.1416, 0.0211], ["O", 0.7439, 0.689, 0.8646], ["O", 0.4878, 0.644, 0.1097], ["N", 0.2857, 0.0167, 0.1125], ["O", 0.5489, 0.3237, 0.9966], ["Si", 0.8434, 0.8736, 0.3426], ["O", 0.1906, 0.1335, 0.8736], ["O", 0.274, 0.2881, 0.6957], ["Si", 0.8916, 0.74, 0.1267], ["O", 0.5302, 0.8933, 0.4583], ["O", 0.3584, 0.5944, 0.2985], ["O", 0.8378, 0.8419, 0.4773], ["N", 0.1029, 0.1225, 0.6861], ["Si", 0.9555, 0.9699, 0.0035], ["O", 0.0274, 0.3329, 0.526], ["O", 0.4685, 0.0414, 0.8691], ["N", 0.0814, 0.3255, 0.829], ["Mg", 0.3164, 0.1979, 0.1269], ["O", 0.8477, 0.1271, 0.6017], ["O", 0.1449, 0.19, 0.1011], ["Mg", 0.3236, 0.541, 0.4754], ["O", 0.2914, 0.6881, 0.9896], ["Si", 0.409, 0.6207, 0.9914], ["O", 0.9133, 0.8311, 0.0063], ["N", 0.7862, 0.3924, 0.3485], ["Si", 0.3962, 0.3502, 0.6807], ["O", 0.439, 0.88, 0.0215], ["N", 0.9569, 0.0265, 0.8686], ["Si", 0.4259, 0.9693, 0.53], ["Si", 0.5423, 0.9515, 0.9578], ["N", 0.7026, 0.8432, 0.3077], ["O", 0.3836, 0.4854, 0.0001], ["N", 0.6176, 0.0246, 0.0544], ["N", 0.7544, 0.2842, 0.9184]]}, "run_times": ["r²SCAN and HSE06 on the channel's crystal in our DFT code (4 atoms): 11 s on 16 vCPUs (Intel Xeon).", "melt, quench and vibrations of the glass with PET-MAD, 6 runs (127 atoms): 1,802 to 2,136 s each on 4 vCPUs (AMD EPYC, Intel Xeon).", "r²SCAN relaxation of the glass in our DFT code, 6 runs (127 atoms): 93 to 500 s each on 16 vCPUs (AMD EPYC, Intel Xeon).", "levels of the glass in our DFT code, once with HSE06 and twice with dielectric-dependent PBE0, 6 runs (127 atoms): 211 to 695 s each on 16 vCPUs (AMD EPYC, Intel Xeon).", "melt and quench of the insulator on the channel with PET-MAD, 10 runs (312 atoms): 674 to 1,185 s each on 16 vCPUs (AMD EPYC, Intel Xeon).", "r²SCAN relaxation of the stack in our DFT code, 10 runs (402 atoms): 386 to 932 s each on 16 vCPUs (AMD EPYC, Intel Xeon)."]}